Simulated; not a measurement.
{"step": "CH3CC* → CH2CC* + H*", "face": "θ-CuAl₂(101)", "about": "Part of a network of reactions for the thermal atomic layer deposition of CuAl2 on itself. The slab was cut from the crystal at rev-vdW-DF2's lattice (a = 6.044, c = 4.870 Å), and is 6.3 Å thick, with its lowest 42% of atoms held and Al and Cu outermost. In rev-vdW-DF2 its surface energy is 20% above that of the lowest face that was tried, (001), at chemical potentials midway between those of the film's equilibria with its two neighbouring solids. In rev-vdW-DF2's tests of this slab with Cl, CO and an adatom, a finer k-mesh than the energies' moved an energy of adsorption by up to 0.03 eV (2.5%), a wider cell (where the site was the same) by 0.01 eV (1.1%), and more held layers by 0.11 eV (10.4%), where the percentages are of those energies' mean size. By rev-vdW-DF2's static energies this ending would take up more Al even at the film's Al-poor limit, so a lone fragment here binds to a face that would probably be partly covered. The film is taken to be this form of the crystal, though it may grow in another, or be amorphous.", "method": "Plane-wave PAW DFT in our DFT code. rev-vdW-DF2 made the structures and vibrations, from starts that learned potentials proposed, and r²SCAN+rVV10, optB88-vdW and RPBE are single points on those structures. optB88-vdW is close kin to rev-vdW-DF2, so their agreement shows little, and RPBE has no dispersion, so it binds large fragments too weakly. A star marks what is adsorbed. Each fragment is alone in its cell on a clean face, where a film that grows is crowded and rough. Energies are electronic, with no zero-point energy unless they say so. The slab is Al48Cu24, with its lowest 30 atoms held, in a cell of 1.41 nm² by 25 Å, with a dipole correction. Its k-mesh is 2×2 shifted for structures and 3×3 shifted for energies, which are extrapolated from a Gaussian smearing of 0.2 eV. Each energy had a search for lower electronic states. rev-vdW-DF2's also tested for a magnet, and the other methods have spin only where it found one. Wavenumbers are with the slab held still, so by the reduced mass the stretch of a bond to one of its atoms is too low, by up to about half where that atom is much the lighter. Reactants and products are each at their lowest found, and apart, from runs that aren't among those timed here. Atoms count as bonded within 1.22 times the sum of their covalent radii plus 0.1 Å, and hollows of different stacking aren't told apart.", "search": "The learned potential PET-MAD began 18 scans and 40 guesses with the bonds half made, and refined the lowest, which it also tried at 24 other places. Another learned potential climbed from 32 copies of the lowest tops. DFT tried 4 of the lowest paths, and a lower one may exist. Moves between sites and conformers are taken to be faster than the step. One calculator jumped between all these structures, which is the likely cause of any warning on its trajectory's energy.", "known_errors": ["Against 15 barriers of small molecules on Ru, Rh, Ir and NiAl, derived from measurements (three are those of functionals that match molecular beams, one of them RPBE), the mean absolute error was 0.41 eV (46% of the mean size) in rev-vdW-DF2, 0.50 (55%) in r²SCAN+rVV10, 0.35 (39%) in optB88-vdW and 0.16 (18%) in RPBE. On average rev-vdW-DF2 put the 7 from the gas 0.56 eV (77%) too low, the 5 splittings on the surface 0.29 eV (31%) too low and the 3 recombinations 0.28 eV (22%) too high. In rev-vdW-DF2, 29 differences between them of over 0.2 eV (0.87 on average) were 58% off, and 86% had the right sign. So rev-vdW-DF2 missed our pass mark (0.2 eV and 25%, with differences under 50% off and 85% right in sign). RPBE met it. Trends between faces are barely tested. No measured case had a halogen, a precursor or a large ligand, or was on Mo or a silicide.", "A random 162 steps were searched again on PET-MAD alone, about three times as hard and from another seed. In rev-vdW-DF2 its top was over 0.1 eV lower (about 14% of a typical barrier) in 24, and that much higher in 11. Only 10 of the lower ones were converged saddles that lead to the products, and those were at most 0.5 eV lower.", "As a test of the program alone, VASP made r²SCAN+rVV10 single points on the same structures for 1099 steps of smaller fragments without spin. Its barriers differed from our DFT code's by a mean 0.004 eV (0.6% of their mean size), and by at most 0.03."], "outcome": "The top is a saddle that was converged on DFT's forces, with a negative curvature along its mode. DFT relaxations from its two sides gave the structures before and after it. Those could stop at 0.05 eV/Å, so either may be a shelf and no true minimum.", "top_above_the_reactants_eV": {"rev-vdW-DF2": 1.17, "r²SCAN+rVV10": 1.21, "optB88-vdW": 1.23, "RPBE": 1.29, "range": "0.12 eV, 10% of their mean size (0.06 eV without RPBE)"}, "reaction_energy_eV": {"rev-vdW-DF2": 0.13, "r²SCAN+rVV10": 0.13, "optB88-vdW": 0.13, "RPBE": 0.22, "range": "0.09 eV, 59% of their mean size (0.00 eV without RPBE)", "signs": "agree"}, "rates": {"about": "By transition-state theory, at kT/h over the highest in free energy of the top and the two sides, with no tunnelling, diffusion or count of equivalent paths. Where two fragments meet, a constant is per site, and is to be multiplied by both coverages. The adsorbate's atoms vibrate harmonically on a rigid slab, with imaginary modes and those under 50 cm⁻¹ raised to that, which understates the entropy of what is loosely bound.", "°C": [200, 300, 400], "forward": {"rev-vdW-DF2_zero_point_change_to_the_top_eV": -0.15, "rev-vdW-DF2_prefactor_over_the_top_at_300_°C_per_s": "2.1e+12", "log10_rate_constant_per_s": {"rev-vdW-DF2": [1.4, 3.3, 4.7], "r²SCAN+rVV10": [1.0, 3.0, 4.4], "optB88-vdW": [0.8, 2.8, 4.3], "RPBE": [0.2, 2.4, 3.9], "range": [1.2, 0.9, 0.8], "range_without_RPBE": [0.6, 0.5, 0.4]}}, "backward": {"rev-vdW-DF2_zero_point_change_to_the_top_eV": -0.03, "rev-vdW-DF2_prefactor_over_the_top_at_300_°C_per_s": "9.6e+12", "log10_rate_constant_per_s": {"rev-vdW-DF2": [2.2, 4.1, 5.5], "r²SCAN+rVV10": [1.7, 3.8, 5.2], "optB88-vdW": [1.6, 3.6, 5.0], "RPBE": [1.9, 3.9, 5.3], "range": [0.6, 0.5, 0.5], "range_without_RPBE": [0.6, 0.5, 0.5]}}}, "in_rev-vdW-DF2": {"apart": {"CH3CC*": "C to 3 Al; C to 2 Al", "CH2CC*": "C to 3 Al; C to 1 Al and 1 Cu; C to 1 Cu", "H*": "H to 1 Al and 1 Cu"}, "along_the_path": {"before": {"eV_against_the_top_on_the_structures_mesh": -1.14, "parting_C3–H5_Å": 1.1, "bonded": "C to 3 Al; C to 1 Al and 1 Cu"}, "top": {"eV_against_the_top_on_the_structures_mesh": 0.0, "parting_C3–H5_Å": 1.61, "bonded": "C to 3 Al; C to 1 Al and 1 Cu; C to 1 Cu; H to 1 Cu"}, "after": {"eV_against_the_top_on_the_structures_mesh": -0.62, "parting_C3–H5_Å": 2.88, "bonded": "C to 3 Al; C to 1 Al and 1 Cu; C to 1 Cu; H to 1 Al and 1 Cu"}}, "at_the_top": {"bonds_to_the_slab_Å": {"C1–Al(s)": [2.02, 2.03, 2.09], "C2–Al(s)": [2.01], "C2–Cu(s)": [2.26], "C3–Cu(s)": [2.28], "H5–Cu(s)": [1.6]}, "own_bonds_Å": {"C1–C2": 1.44, "C2–C3": 1.42, "C3–H4": 1.09, "C3–H6": 1.1}, "bader_charge_e": -2.68, "bader_charges_e": {"C1": -1.79, "C2": -0.68, "C3": -0.11, "H4": 0.04, "H5": -0.18, "H6": 0.04}, "work_function_eV": {"clean": 4.6, "with_it": 4.33}, "d_band_centre_of_the_bonded_atoms_when_clean_eV": -3.3, "largest_move_of_a_slab_atom_Å": 0.66, "wavenumbers_cm-1": "1125i 187 226 286 364 391 428 504 570 888 955 1002 1088 1275 1419 1530 2959 3070", "structure_Å": "C1 0.00 0.00 0.10; C2 1.17 0.46 0.80; C3 1.93 -0.27 1.76; H4 2.60 0.28 2.42; H5 3.11 -1.16 1.14; H6 1.47 -1.16 2.22; Al(s) 0.75 -0.29 -1.83; Al(s) -1.36 1.40 -0.43; Al(s) -1.11 -1.70 -0.01; Cu(s) 2.94 -0.42 -0.28; Al(s) 1.61 2.23 -0.04"}}, "run_times": ["a search for a fragment's poses with the learned potential PET-MAD (78 atoms): 490 s on 16 vCPUs (AMD EPYC).", "a search for a step's saddles with the learned potential PET-MAD (78 atoms): 927 s on 16 vCPUs (Intel Xeon).", "rev-vdW-DF2 search for a saddle and its ends in our DFT code, with the learned potential PET-MAD choosing the steps, 2 runs (78 atoms): 746 to 1,273 s each on 16 vCPUs (Intel Xeon).", "rev-vdW-DF2 relaxation of a slab in our DFT code (72 atoms): 53 s on 16 vCPUs (Intel Xeon).", "rev-vdW-DF2 single point on a slab in our DFT code, with a search for lower electronic states, 3 runs (72 to 78 atoms): 18 to 295 s each on 16 vCPUs (AMD EPYC, Intel Xeon).", "r²SCAN+rVV10 single point on a slab in our DFT code, with a search for lower electronic states, 2 runs (72 to 78 atoms): 125 to 322 s each on 16 vCPUs (AMD EPYC, Intel Xeon).", "optB88-vdW single point on a slab in our DFT code, with a search for lower electronic states, 2 runs (72 to 78 atoms): 32 to 57 s each on 16 vCPUs (Intel Xeon).", "RPBE single point on a slab in our DFT code, with a search for lower electronic states, 2 runs (72 to 78 atoms): 27 to 67 s each on 16 vCPUs (AMD EPYC).", "searches for saddles and their ends with a learned potential, and not DFT (78 atoms): 14 s on one shared H100.", "rev-vdW-DF2 force constants of an adsorbate by finite differences in our DFT code (78 atoms): 391 s on 16 vCPUs (AMD EPYC)."]}